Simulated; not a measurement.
{"formula": "BaRuO4F", "space_group": "P-1", "property": "refractive index and optical absorption", "method": {"name": "r²SCAN by independent particles, moved to HSE06's gap, without excitons, local fields, phonons or spin–orbit coupling", "program": "dft", "known_error": "We have no test on magnets, and in our tests on 54 other crystals with direct gaps over 1.2 eV, it missed the refractive index measured below the gap by 3% on average."}, "notes": ["The onsets share the error of HSE06's gap. In our one test on a magnet of a 4d or 5d metal HSE06's gap was about 2 eV wider than the measured one, and in 44 magnetic insulators of 3d metals it missed by 0.7 eV on average.", "The remaining notes are on the crystal's structure and ground state.", "r²SCAN can choose the wrong magnetic order, or give one to a crystal that really has none."], "caution": "Some of these results are doubtful; see the notes after them.", "values": {"refractive_index_at_long_wavelengths": 2.04, "electronic_permittivity": 4.17, "refractive_index_at_589_nm": 2.07, "refractive_index_at_589_nm_by_polarisation": {"at 50° from c": 1.86, "at 23° from b": 2.11, "at 32° from a": 2.23}, "birefringence_at_long_wavelengths": 0.129, "birefringence_at_589_nm": 0.367, "abbe_number": null, "onset_of_direct_absorption_at_1_per_μm_eV": 1.87, "onset_above_band_gap_eV": 0.08, "onset_of_direct_absorption_at_10_per_μm_eV": 2.52, "direct_absorption_at_589_nm_per_μm": 0.19, "efficiency_of_an_ideal_solar_cell_0.5_μm_thick_by_direct_absorption_percent": 14.5}, "structure": {"cell": {"a": 4.772, "b": 7.15, "c": 7.769, "alpha": 67.46, "beta": 72.46, "gamma": 89.09}, "sites": [["Ba", "2i", 0.1389, 0.3552, 0.2463], ["Ru", "2i", 0.3764, 0.1463, 0.7382], ["O", "2i", 0.11, 0.9438, 0.8411], ["O", "2i", 0.2245, 0.3512, 0.6008], ["O", "2i", 0.3172, 0.9181, 0.4093], ["O", "2i", 0.497, 0.7783, 0.1118], ["F", "2i", 0.3027, 0.5777, 0.8748]], "relaxed_in": "r²SCAN", "starting_structure": "a calculated one from the Alexandria database"}, "ground_state": {"method": "r²SCAN", "program": "dft", "energy_above_hull_meV_per_atom": 71, "magnetic_order": "antiferromagnetic"}, "notes_on_the_results": {"notes": ["Every transition is moved up by 1.36 eV, which makes the least direct gap 1.87 eV, as in HSE06. The band gap in HSE06 is 1.79 eV, and without phonons nothing is absorbed between the two.", "The transition across r²SCAN's least direct gap is forbidden or nearly so: its Kane energy 2|p|²/m is under 0.01 eV. The first transition at that point whose mean Kane energy is 1 eV or more lies 2.75 eV higher.", "The polarisations' onsets lie close together: their spread, from where one reaches 1 per μm to where all do, is 0.05 eV.", "Up to 9 eV, the mean ε₂, smoothed by 0.1 eV, has 5 peaks, of which the lowest in energy and the most prominent are 0.66 at 2.0 eV, 6.1 at 4.6 eV, 4.0 at 7.2 eV and 5.7 at 8.4 eV.", "Light of 589 nm lies above the direct gap, so the index there is the real part of a complex one, which we haven't tested and which can change fast with the wavelength. The mean index doesn't rise from 656 nm to 486, where it is 2.34 and 2.09, so it has no Abbe number.", "The mean indices, the absorption, its onsets and the efficiency are from n and k averaged over the three principal polarisations, whose permittivities are the eigenvalues of the complex tensor. The electronic permittivity is the mean of those eigenvalues in the static limit, and so needn't be the mean index squared. At 589 nm the three polarisations have indices of 1.86, 2.11 and 2.23, and coefficients 4πk/λ of 0.44, 0.04 and 0.09 per μm. Where the polarisations differ much, a real film or powder can be far from their mean, depending on its grains' size and orientation.", "Sunlight (AM1.5G) offers 19.9 mA/cm² above the band gap of 1.79 eV, of which a film 500 nm thick on a mirror, with no reflection at its front, absorbs 10.7 by direct transitions. With only the radiative loss of a perfect absorber with that gap, a film's efficiency would be 14.5%. That is as uncertain as the absorption near the edge.", "The shift exceeds the gap that it corrects, so the strength of the absorption near the edge is uncertain. Where that absorption is strong, the index is uncertain too, even at long wavelengths. In a magnet one shift for all transitions is crude, and those within an ion's own shell, which colour many such crystals, are missing.", "The remaining notes are on the crystal's structure and ground state.", "The crystal's relaxation began in space group C2/m with 14 atoms in the primitive cell, and didn't keep that symmetry.", "Without a U, the gap in r²SCAN of a compound with moments on an open d shell can be several times too narrow.", "The ground state leaves out spin–orbit coupling, which is strong on Ru, and can change or remove the moments, and with them the order and any gap."]}, "run_times": {"this_property": ["HSE06 single point with band energies (28 atoms, 18 k-points, bands at 7 k-points, spin-polarised): 4.6 min on 16 vCPUs (Intel Xeon).", "PBEsol+U single point (28 atoms, 8 k-points, spin-polarised): 20 s on 4 vCPUs (Intel Xeon).", "PBEsol+U single point (28 atoms, 8 k-points, spin-polarised): 10 s on 16 vCPUs (Intel Xeon).", "PBEsol+U search for the lowest filling of the orbitals (28 atoms, 8 k-points, spin-polarised, light settings): 3.8 min on 4 vCPUs (Intel Xeon).", "HSE06 single point with band energies (28 atoms, 18 k-points, bands at 7 k-points, spin-polarised): 25 min on 16 vCPUs (Intel Xeon).", "r²SCAN single point with independent-particle optics, 2 runs (28 atoms, 120 k-points, spin-polarised): 3.3 min (1 k-point for the optics, 78 empty bands) and 94 min (134 empty bands, k·p interpolation between the k-points) on 16 vCPUs (Intel Xeon).", "Together these used 34 vCPU-hours."]}}